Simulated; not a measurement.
{"formula": "Tl2IBr3", "space_group": "Ibam", "property": "band gap", "method": {"name": "HSE06, without phonons or spin–orbit coupling, but for the values that name the coupling", "program": "dft", "known_error": "In our tests on 150 semiconductors to which it gave 1 to 4 eV, HSE06 missed the measured gap by 0.3 eV on average, and was up to about 1 eV too narrow in ionic ones."}, "notes": ["HSE06's band edges were sought on its k-mesh, at points where the ground state's bands lie at or near their edges, and where its own levels pointed to a narrower gap. So a place that symmetry doesn't fix is usually taken from those bands, and is only rough.", "The change that spin–orbit coupling makes to the gap is from HSE06 made self-consistent with it.", "Coordinates of k are in the reciprocal axes of the conventional cell."], "values": {"band_gap_eV": 2.41, "gap_type": "indirect", "valence_top_at": "Γ", "conduction_bottom_at": "near k = (0, 0.4, 0)", "least_direct_gap_eV": 2.51, "least_direct_gap_at": "near k = (0, 0.28, 0)", "band_gap_with_spin_orbit_eV": 2.38, "least_direct_gap_with_spin_orbit_eV": 2.47}, "structure": {"cell": {"a": 8.579, "b": 12.734, "c": 8.514}, "sites": [["Tl", "8j", 0.1971, 0.3699, 0], ["I", "4a", 0, 0, 0.25], ["Br", "4b", 0.5, 0, 0.25], ["Br", "8g", 0, 0.2138, 0.25]], "relaxed_in": "r²SCAN+rVV10", "starting_structure": "a calculated one from the Alexandria database"}, "ground_state": {"method": "r²SCAN+rVV10", "program": "dft", "energy_above_hull_meV_per_atom": 63, "band_gap_eV": 1.9, "band_gap_with_spin_orbit_eV": 1.87, "magnetic_order": "none"}, "notes_on_the_results": {"notes": ["At their nearest, the two edges' k-points lie 0.20 Å⁻¹ apart."]}, "run_times": {"this_property": ["HSE06 single point with band energies, 2 runs (12 atoms): 15 s (3×3×3 k-mesh, bands at 7 k-points) and 18 s (2×2×2 k-mesh, bands at 2 k-points) on 16 vCPUs.", "HSE06+SOC single point with band energies (12 atoms, 2×2×2 k-mesh, bands at 2 k-points): 34 s on 16 vCPUs (AMD EPYC).", "Together these used 18 vCPU-minutes."]}}